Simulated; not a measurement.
{"material": "amorphous SiO₂/largely crystalline HfO₂ with an oxide layer of 75% U and 25% Be", "family": "dipole layers between amorphous silica and largely crystalline hafnia", "design": {"dopant": "Be", "codopant": "U", "share": 75}, "added_cations_1e14_per_cm2": {"Be": 1.81, "U": 5.44}, "method": "Learned potentials made this structure. NEP89 quenched the two films, and PET-MAD relaxed them, and then, with every mass set to 25 u, melted the middle of the stack at 5000 K, held it at 3200 K for 4.5 ps, cooled it to 1400 K in 9 ps and then to 100 K, and relaxed it. r²SCAN at 500 eV (PAW, Γ point, dipole correction) then relaxed it for up to 12 steps, towards 0.12 eV/Å. Atoms tagged 0 stayed where the potentials put them, and those tagged 2 moved as one body. The undoped stacks' and crystalline oxides' values were calculated beforehand in the DFT code, with the same PAW files. A threshold shift is the vacuum step of a blank, which is the same stack with a layer of HfO₂, less this stack's.", "check_against_measurements": "This method missed its check: for six elements, differences between mean shifts were 0.32 V off, where 0.25 was allowed and predicting no change gives 0.44. That supports a large change's direction, and not its size. The other quantities are unchecked. No measured shift was compared for Be. No measured shift was compared for U.", "limits": "There is no silicon channel, gate metal or fixed charge, and the layer was put at the interface by hand. The potentials have no explicit long-range electrostatics. PET-MAD's energies favour large dipoles more than r²SCAN's do, so it probably exaggerates differences between layers. The slab's free faces can set its gap. The melt's height is fixed by an assumed volume for each oxide, which the added thickness mostly repeats.", "note": "This is one small glass. Its step scatters from glass to glass by 0.6 to 1.2 V, depending on the layer, so only the mean of many is a prediction. A state's shares are as the DFT code divides it among the atoms, and another division would give other shares.", "zero_of_the_shifts": "The blank only adds HfO₂ to HfO₂, which should shift nothing, yet its vacuum step lies 0.26 ± 0.05 V from that of the stack with no layer, for an unknown cause. So the zero of these shifts is unsure by about that much, and those from the blank were mostly more negative than the measured ones. This layer's mean shift is negative from the blank and positive from the stack with no layer, so the calculation doesn't show which way it moves a threshold.", "threshold_shift_of_all_cells_V": {"mean": -0.044, "standard_error": 0.062, "cells": 123, "mean_from_the_stack_with_no_layer": 0.228}, "r2SCAN": {"vacuum_step_hafnia_less_silica_eV": -2.031, "slab_gap_eV": 1.606, "highest_filled_state_shares": {"O": 0.94, "Si": 0.0, "Hf": 0.05, "Be": 0.0, "U": 0.0}, "lowest_empty_state_shares": {"O": 0.12, "Si": 0.0, "Hf": 0.01, "Be": 0.0, "U": 0.88}, "threshold_shift_V": 0.087, "largest_force_left_eV_per_angstrom": 0.471, "dopants": {"Be": {"effective_coordination_number": 2.9, "oxygen_bond_angstrom": 1.54, "share_of_its_oxygens_on_Si": 0.17, "share_of_its_oxygens_on_Hf": 0.33}, "U": {"effective_coordination_number": 4.92, "oxygen_bond_angstrom": 2.045, "share_of_its_oxygens_on_Si": 0.31, "share_of_its_oxygens_on_Hf": 0.41}}, "Si_O_Si_bridges": 42, "oxygens_on_one_Si": 12, "O_O_bonds": 0}, "structure_from_the_learned_potentials": {"cell_angstrom": [10.5, 10.5, 30.0], "elements": "O O O O O Si Si O Si Si Si Si O O O O O O Si O O O Si O Si Si O Si Si O O O O O O Si O O O O Si O O O O Si Si Si O O O Si Si Si O O O O O O O Si O O O Si O O Si Si O O Hf Hf O Hf Hf O Hf O O O O O Hf O O O O Hf O O Hf Hf Hf Hf Hf O Hf O O Hf Hf O O O O O O O O Hf O O Hf O Hf O O O O O Hf O O Hf O O O O O Hf O O O O Hf O Hf O O O Hf O O O O Be U O O O O O U O U O O O U O U O O U O O O Be O O", "tags": "1110001010101101001111000100110001011100111010110101001111011100011100002121211222111211111221211111222121112222222222212111111221222111211212221111111111111111111111111111", "positions_angstrom": [[7.086, 0.625, 9.506], [1.113, 7.946, 9.6], [9.099, 8.432, 12.821], [3.056, 2.138, 5.35], [9.836, 2.84, 7.643], [6.588, 8.017, 8.6], [8.898, 6.878, 12.308], [6.633, 6.939, 7.396], [2.68, 8.256, 9.353], [5.746, 5.693, 6.908], [6.065, 1.292, 10.571], [9.728, 3.36, 6.089], [9.301, 10.138, 10.519], [0.994, 0.083, 11.863], [7.892, 8.933, 8.445], [0.717, 7.018, 15.212], [4.562, 0.267, 6.518], [6.863, 2.815, 7.583], [5.897, 7.147, 11.541], [2.374, 2.0, 13.073], [4.82, 0.315, 10.922], [6.339, 7.334, 9.998], [1.737, 2.535, 6.184], [1.404, 1.349, 7.26], [3.181, 6.99, 6.763], [0.677, 6.429, 10.043], [0.522, 5.616, 8.592], [4.098, 9.515, 7.384], [8.688, 9.487, 13.97], [3.289, 10.026, 12.942], [2.936, 9.624, 8.536], [5.341, 8.984, 8.273], [10.031, 4.957, 6.214], [8.752, 0.532, 13.517], [1.696, 6.51, 6.362], [10.375, 0.789, 10.966], [3.407, 8.513, 10.763], [2.676, 7.015, 13.254], [3.284, 7.019, 8.398], [5.412, 4.876, 8.269], [1.938, 0.408, 13.134], [0.618, 1.519, 9.726], [4.622, 6.157, 11.619], [1.871, 3.975, 6.952], [0.398, 3.9, 14.41], [6.883, 3.196, 5.988], [3.072, 5.94, 12.149], [4.773, 1.593, 16.641], [3.531, 8.483, 6.261], [3.118, 4.464, 12.829], [0.426, 2.668, 5.228], [4.247, 9.517, 11.73], [5.512, 3.273, 8.383], [0.095, 1.511, 8.216], [9.803, 6.554, 10.954], [7.293, 6.618, 12.169], [1.942, 5.871, 10.927], [9.328, 5.912, 13.515], [6.562, 4.777, 5.859], [1.057, 0.325, 14.463], [7.474, 7.121, 16.195], [8.409, 10.263, 9.166], [9.449, 0.382, 8.118], [4.343, 6.039, 6.183], [8.344, 2.953, 5.381], [8.297, 1.839, 12.652], [5.545, 2.68, 9.888], [2.885, 7.976, 15.873], [0.892, 5.282, 7.054], [4.426, 1.811, 6.141], [4.299, 2.592, 7.564], [5.72, 2.302, 5.293], [7.468, 1.728, 24.342], [0.315, 2.584, 20.562], [2.215, 0.585, 24.761], [8.887, 0.393, 19.551], [3.967, 1.735, 24.341], [5.694, 9.337, 20.955], [4.073, 7.415, 17.375], [2.212, 5.838, 24.769], [0.464, 2.988, 22.763], [9.215, 8.278, 24.711], [5.694, 6.797, 20.918], [3.811, 9.011, 18.957], [3.882, 2.815, 20.684], [5.72, 0.585, 24.765], [5.497, 2.922, 17.198], [0.142, 6.421, 19.622], [0.781, 3.958, 19.017], [5.514, 10.378, 18.895], [9.409, 8.147, 17.666], [0.462, 5.514, 22.954], [3.963, 6.988, 24.339], [2.324, 0.113, 19.166], [9.216, 9.646, 23.232], [5.704, 5.239, 19.424], [7.323, 8.013, 20.647], [3.825, 4.075, 19.133], [7.421, 2.354, 17.589], [7.011, 1.276, 19.275], [9.213, 5.836, 24.772], [0.464, 1.731, 24.342], [5.716, 9.65, 23.236], [3.044, 4.666, 15.659], [5.715, 5.841, 24.768], [2.241, 9.457, 21.059], [9.244, 9.068, 20.887], [7.215, 9.275, 14.638], [7.467, 0.263, 22.944], [5.714, 3.027, 24.716], [9.216, 3.023, 24.724], [2.214, 9.652, 23.233], [2.212, 8.28, 24.705], [0.464, 8.24, 22.752], [7.466, 6.986, 24.341], [0.464, 0.267, 22.946], [9.214, 4.396, 23.25], [7.474, 2.986, 22.763], [5.711, 8.281, 24.711], [4.388, 0.981, 20.098], [3.966, 8.24, 22.753], [8.2, 3.164, 13.51], [2.201, 5.342, 19.511], [2.2, 4.106, 21.184], [2.08, 6.458, 17.728], [0.638, 8.055, 20.667], [5.623, 8.73, 17.279], [7.47, 8.235, 22.755], [3.964, 5.513, 22.956], [1.37, 10.093, 16.927], [3.968, 0.266, 22.949], [5.715, 4.401, 23.246], [2.217, 3.026, 24.716], [5.557, 4.059, 21.049], [1.432, 2.341, 16.315], [4.104, 1.858, 15.212], [0.463, 6.988, 24.338], [9.604, 5.295, 17.141], [3.983, 7.95, 20.718], [9.214, 0.58, 24.762], [9.141, 2.64, 18.845], [7.467, 5.512, 22.955], [2.212, 4.399, 23.245], [3.967, 2.988, 22.759], [7.398, 9.283, 19.035], [4.019, 6.512, 19.24], [8.698, 0.327, 17.367], [6.664, 5.808, 16.404], [0.728, 7.829, 16.957], [2.259, 6.837, 20.977], [5.415, 5.946, 17.257], [9.403, 1.328, 21.154], [7.219, 4.206, 18.459], [3.806, 0.791, 17.698], [9.268, 4.861, 19.022], [9.56, 9.373, 15.385], [9.147, 4.396, 14.936], [0.366, 0.836, 18.94], [7.71, 6.386, 19.543], [2.098, 1.663, 20.505], [2.662, 3.336, 14.514], [9.528, 2.005, 11.611], [7.62, 8.986, 16.662], [9.04, 2.499, 16.095], [5.5, 8.594, 12.202], [0.111, 0.968, 16.334], [6.874, 1.577, 11.934], [9.389, 4.312, 20.953], [1.166, 8.787, 18.893], [2.224, 7.296, 14.629], [7.349, 4.66, 15.598], [6.178, 0.646, 16.832]]}, "structure_after_r2SCAN": {"cell_angstrom": [10.5, 10.5, 30.0], "elements": "O O O O O Si Si O Si Si Si Si O O O O O O Si O O O Si O Si Si O Si Si O O O O O O Si O O O O Si O O O O Si Si Si O O O Si Si Si O O O O O O O Si O O O Si O O Si Si O O Hf Hf O Hf Hf O Hf O O O O O Hf O O O O Hf O O Hf Hf Hf Hf Hf O Hf O O Hf Hf O O O O O O O O Hf O O Hf O Hf O O O O O Hf O O Hf O O O O O Hf O O O O Hf O Hf O O O Hf O O O O Be U O O O O O U O U O O O U O U O O U O O O Be O O", "tags": "1110001010101101001111000100110001011100111010110101001111011100011100002121211222111211111221211111222121112222222222212111111221222111211212221111111111111111111111111111", "positions_angstrom": [[7.205, 0.623, 9.635], [1.228, 7.85, 9.781], [9.162, 8.094, 12.809], [3.056, 2.138, 5.35], [9.836, 2.84, 7.643], [6.588, 8.017, 8.6], [8.987, 6.537, 12.318], [6.633, 6.939, 7.396], [2.747, 8.244, 9.376], [5.746, 5.693, 6.908], [6.152, 1.334, 10.629], [9.728, 3.36, 6.089], [9.434, 10.018, 10.486], [1.195, -0.038, 11.759], [7.892, 8.933, 8.445], [1.06, 6.641, 15.384], [4.562, 0.267, 6.518], [6.863, 2.815, 7.583], [6.007, 6.961, 11.522], [2.687, 1.716, 13.086], [5.031, 0.252, 11.101], [6.404, 7.297, 9.995], [1.737, 2.535, 6.184], [1.404, 1.349, 7.26], [3.181, 6.99, 6.763], [0.798, 6.294, 10.088], [0.522, 5.616, 8.592], [4.098, 9.515, 7.384], [8.606, 9.19, 13.835], [3.435, 9.753, 12.965], [2.936, 9.624, 8.536], [5.341, 8.984, 8.273], [10.031, 4.957, 6.214], [8.396, 0.139, 13.229], [1.696, 6.51, 6.362], [10.5, 0.665, 10.951], [3.622, 8.451, 10.709], [2.8, 6.801, 13.297], [3.284, 7.019, 8.398], [5.412, 4.876, 8.269], [2.108, 0.163, 13.07], [0.631, 1.505, 9.725], [4.72, 5.988, 11.611], [1.871, 3.975, 6.952], [0.789, 3.638, 14.509], [6.883, 3.196, 5.988], [3.187, 5.732, 12.181], [5.202, 1.099, 16.757], [3.531, 8.483, 6.261], [3.311, 4.258, 12.916], [0.426, 2.668, 5.228], [4.45, 9.371, 11.752], [5.512, 3.273, 8.383], [0.095, 1.511, 8.216], [9.92, 6.29, 10.99], [7.381, 6.314, 12.106], [2.056, 5.666, 10.96], [9.405, 5.533, 13.521], [6.562, 4.777, 5.859], [1.183, 0.09, 14.365], [7.899, 6.739, 16.203], [8.468, 10.223, 9.188], [9.449, 0.382, 8.118], [4.343, 6.039, 6.183], [8.344, 2.953, 5.381], [8.368, 1.667, 12.682], [5.528, 2.63, 9.871], [3.405, 7.425, 15.979], [0.892, 5.282, 7.054], [4.426, 1.811, 6.141], [4.299, 2.592, 7.564], [5.72, 2.302, 5.293], [7.999, 1.189, 24.494], [0.815, 2.09, 20.75], [2.746, 0.046, 24.913], [9.426, -0.152, 19.618], [4.498, 1.196, 24.494], [6.199, 8.825, 21.084], [4.521, 6.946, 17.515], [2.743, 5.299, 24.921], [0.996, 2.449, 22.915], [9.746, 7.739, 24.863], [6.226, 6.288, 21.009], [4.303, 8.488, 19.132], [4.398, 2.3, 20.848], [6.251, 0.045, 24.917], [5.96, 2.363, 17.421], [0.626, 6.007, 19.617], [1.275, 3.461, 19.161], [6.046, 9.841, 19.093], [9.824, 7.829, 17.576], [0.994, 4.974, 23.107], [4.494, 6.449, 24.491], [2.868, -0.367, 19.388], [9.747, 9.107, 23.384], [6.189, 4.72, 19.558], [7.86, 7.516, 20.786], [4.332, 3.545, 19.277], [7.912, 1.854, 17.701], [7.518, 0.758, 19.381], [9.744, 5.297, 24.924], [0.996, 1.192, 24.494], [6.248, 9.11, 23.388], [3.555, 4.242, 15.701], [6.246, 5.301, 24.92], [2.758, 8.933, 21.21], [9.778, 8.532, 21.012], [7.24, 8.763, 14.637], [7.999, -0.276, 23.096], [6.246, 2.487, 24.868], [9.747, 2.484, 24.876], [2.745, 9.113, 23.385], [2.743, 7.74, 24.857], [0.995, 7.7, 22.904], [7.997, 6.446, 24.493], [0.995, -0.273, 23.098], [9.746, 3.856, 23.402], [8.006, 2.447, 22.915], [6.242, 7.742, 24.863], [4.848, 0.467, 20.199], [4.497, 7.701, 22.905], [8.532, 2.767, 13.821], [2.732, 4.799, 19.664], [2.733, 3.586, 21.323], [2.613, 5.873, 17.826], [1.165, 7.566, 20.803], [6.096, 8.272, 17.475], [8.001, 7.696, 22.907], [4.495, 4.973, 23.108], [1.452, 9.358, 16.68], [4.5, -0.273, 23.101], [6.246, 3.861, 23.399], [2.748, 2.487, 24.868], [6.07, 3.535, 21.171], [1.899, 1.837, 16.298], [4.525, 1.5, 15.354], [0.994, 6.448, 24.49], [10.166, 4.976, 17.26], [4.496, 7.406, 20.871], [9.745, 0.04, 24.914], [9.631, 2.174, 19.018], [7.998, 4.973, 23.107], [2.743, 3.86, 23.397], [4.498, 2.449, 22.912], [7.918, 8.772, 19.17], [4.5, 5.986, 19.389], [9.149, -0.05, 17.5], [7.123, 5.437, 16.519], [1.075, 7.085, 17.262], [2.74, 6.31, 21.1], [5.918, 5.515, 17.418], [9.958, 0.754, 21.235], [7.739, 3.744, 18.557], [4.258, 0.217, 17.778], [9.756, 4.337, 19.173], [9.516, 9.309, 15.216], [9.558, 4.093, 15.067], [0.928, 0.313, 18.949], [8.31, 5.845, 19.776], [2.592, 1.144, 20.71], [3.095, 2.978, 14.533], [9.688, 1.799, 11.764], [7.927, 8.647, 16.59], [9.563, 2.134, 16.256], [5.664, 8.401, 12.238], [0.514, 0.495, 16.386], [6.961, 1.886, 11.92], [9.979, 3.799, 21.141], [1.68, 8.31, 19.008], [2.55, 6.992, 14.753], [7.789, 4.237, 15.812], [6.658, 0.164, 16.825]]}, "run_times": ["melt and quench of 2 cells with the learned potential PET-MAD, 64 runs (172 atoms): 2,895 to 4,950 s each on 4 vCPUs (AMD EPYC, Intel Xeon).", "r²SCAN relaxation, 128 runs (172 atoms): 465 to 4,455 s each on 16 vCPUs (AMD EPYC, Intel Xeon).", "HSE06 single point, 4 runs (172 atoms): 569 to 924 s each on 16 vCPUs (AMD EPYC)."]}